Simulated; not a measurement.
{"film": "Ni2Si", "face": "δ-Ni₂Si(100)", "precursor": "Ni(CH2CHCH2)Cp", "co_reactants": ["Si2H6"], "abbreviations": {"CpH": "cyclopentadiene, C5H6", "Cp": "cyclopentadienyl, C5H5"}, "about": "A calculated cycle of thermal atomic layer deposition (ALD), in growth on one face of the film itself, so it says nothing of nucleation on another material. Its values are calculated, and use a measurement only where they say so. The precursor and the process may never have been tried, and volatility wasn't calculated. * marks an adsorbed species, (g) a gas and (s) a solid. Formulas show which atoms are joined, and no multiple bonds.", "caveat": "In rev-vdW-DF2's tests of this slab with Cl, CO and an adatom, a finer k-mesh than the energies' moved an energy of adsorption by up to 0.007 eV (0.5%), a wider cell (where the site was the same) by 0.009 eV (0.7%), and more held layers by 0.07 eV (5.0%), where the percentages are of those energies' mean size. The film is taken to be this form of the crystal, though it may grow in another, or be amorphous.", "series": ["Thermal ALD on δ-Ni₂Si(100) with Si2H6, in which the metal's precursor changes", "Thermal ALD on δ-Ni₂Si(100) from Ni(CH2CHCH2)Cp, in which the co-reactant changes", "Thermal ALD from Ni(CH2CHCH2)Cp and Si2H6, in which the film or its face changes"], "conditions": "Ni(CH2CHCH2)Cp at 10 Pa for 2 s, then Si2H6 at 100 Pa for 10 s, each followed by 5 s in vacuum.", "method": {"slab": "The slab was cut from the crystal at rev-vdW-DF2's lattice (a = 5.016, b = 3.715, c = 7.040 Å), and is 6.9 Å thick, with its lowest 44% of atoms held and Ni outermost. In rev-vdW-DF2 it had the lowest surface energy, by only 1 to 3%, of 57 endings of 9 low-index faces that aren't polar, each in its smallest cell, at chemical potentials midway between those of the film's equilibria with its two neighbouring solids.", "dft": "Plane-wave PAW DFT in our DFT code. Each adsorbed fragment and each step was calculated alone on a slab about 11 to 14 Å wide. Learned potentials proposed poses and paths, and rev-vdW-DF2 gave the structures and the adsorbates' harmonic vibrations. r²SCAN+rVV10, optB88-vdW and RPBE are single points on those. optB88-vdW is close kin to rev-vdW-DF2, so their agreement shows little. RPBE has no dispersion, and can leave a molecule unbound on those structures, which acts as a false barrier to its landing, so its kinetics means little for bulky precursors.", "network": "The steps were listed by rule: the loss of each ligand, the scissions of small fragments, chosen transfers of H and of ligands, and the ways to volatile products. A step outside that list may be faster. A metal complex or silane that any of our cycles doses is taken only in the pose in which it lands, even where a step makes it on the face. Some have a form that is lower by 0.2 to about 2 eV, so such a step can be far too slow. A larger ligand breaks down only by the one or two routes that a rough search with the learned potential PET-MAD found easiest, and takes H in one order. That choice matters: for one Ru precursor, adding other cycles' carbon fragments cut the growth 7 to 600 times, and the precursor's own deposition thousands of times.", "rates": "Harmonic transition-state theory, on the adsorbates' own modes less a saddle's lowest, with those under 50 cm⁻¹ raised to that, and ideal gases with their full entropy. There's no tunnelling, and equivalent paths count once. Diffusion and a molecule's landing in its adsorbed state are assumed to have no barrier. An atom joins or leaves a solid, with no barrier, as a bare adatom. On a flat face a lone one usually lies well above the solid, so the last ligand may leave more easily at a real step or island. A metal atom can also do so with one of the face's O, as at a kink, and in a further run with one halogen. Either can give etching, which may or may not be real. Where DFT's layers of a compound film's own elements, or of Al or Zn, gather into islands, atoms also pass straight between those and the solids, which can speed etching as well as growth, though a step's values are a lone adatom's. Other atoms first have to leave theirs.", "simulation": "Our own mean-field rate equations, with 15 sites a nm² and nothing fitted to measurements, ran from the clean face for up to 100 cycles. Residues can go on building up for thousands, so even a growth that isn't marked as still changing may later fall, or stop. By-products never return, one with a metal, Si or B but no C or H leaves no faster than its vapour pressure in that functional allows (where it isn't also a reactant, and the calculated solids and 100 Pa of O2 can make it up; RPBE's is often many powers of ten above the others', and can give false etching), and the face keeps its structure. In a cycle, residues stay on top and block the face, and a solid that their chemical potentials favour is only noted. The precursor was also run by itself, on the steps that all its cycles on this face share, and once more with its metal's carbides, nitrides, oxides and phosphides free to grow and one atomic layer of the film within reach. Any carbon of its own can also become graphite, with no barrier, in a third such run, and in no other. In those three its own O, and its N except on a nitride, are crowded as its other fragments are. No other solid has a surface of its own, so the model can miss the growth of an oxide that ends a real window. The cycles ended sooner only where they repeated exactly, or were very slow to integrate. Any others are marked as still changing if their deposit varied by over 5% plus 0.005 atoms a nm² in the last 30, unless they swing. A swing's mean can depend on the time steps. The metal and each calculated compound of the film's two elements can grow, with no barrier to nucleation or to mixing, though a bare metal atom reaches a compound only through its pure solid, and one atomic layer of the earlier film can react in each cycle, or in the whole of a reactant's run by itself. Many windows rest on that depth. Si or B that nothing takes up stays adsorbed, so its dose limits itself by assumption. Bare foreign adatoms that are under 1e-20 a site name no solid, unless the face also holds islands of them, or bare carbon chains.", "crowding": "A fragment's binding weakens as in DFT's layers of it, or of one with the same two or more atoms other than H, and steeply beyond the densest, which a small cell can make too sharp for a large ligand. Any other, and NH3, is raised by the layer's spreading pressure times its van der Waals footprint, and if it's volatile by at most its binding. Any attraction in DFT's layers is left out, unless single atoms gather into islands. A gas with a calculated vapour pressure counts as volatile above 1e-4 Pa, a sharp switch that can itself start or stop the growth. Only this cycle's own layers lend their curves, so another cycle on this face may crowd the same fragment differently. A molecule that may lie on top of the layer takes almost no room, so one that evaporates slowly can pile up past a layer. A metal complex's saddle is raised as its reactants are, and any other by the mean of its two sides. There are no hydrogen bonds between unlike species, so NH3 and H2O are hindered too much. In 5678 of our rev-vdW-DF2 calculations of a fragment or a saddle in a layer of another, made after this rule was chosen, the mean rise was 0.52 eV, and 0.80 eV by this rule, whose mean error was 0.50 eV (77% of the rises' mean size). 40% of those layers were of O, CO, Cl or F, and 75% on pure metals. A full layer can jam, since a step's products need their whole size in it, which can give a false lack of growth. Growth can be very sensitive to those sizes: making one residue 7% smaller cut one cycle's a hundredfold, and giving fragments that differ only in H their own sizes, in place of one, moved some onsets by over 200 K, in several functionals alike. The model also assumes that H crowds only H, that bare metal atoms crowd only each other, that a co-reactant's own O, N, halogen, Si, B, Al or Zn species crowd only each other (but for O beside a halide or oxide precursor), and that all the rest crowd each other. In DFT's layers those groups do crowd each other. The assumption stands in for a real layer's defects and for reactions on top of it, so the groups' amounts can add up to more than a real face holds. One further run has a single group. Where a layer was calculated in two cells, and its lone fragment binds more strongly in the wider one than in the narrower, that gain is left out, as is any smaller repulsion."}, "checks_against_measurements": ["This model missed our pass mark against published processes (70% of each outcome right, and temperatures within 50 K, better than guessing their median and 75% in order). So did an earlier version, whose cases guided its changes. It ran at its own doses, on flat faces, and is fitted to no case, but wasn't built blind to any. Growth counted, self-limited or not, at any temperature that the paper tried, unless one foreign solid stayed favoured. The figures are rev-vdW-DF2's. Its new cases are too few for a pass. Of 6 processes that grew the metal, it grew it in 3, but all of those are just old cases with one more dose. In 6 that grew an oxide or a nitride, it grew no metal, but nothing else either. For 7 precursors, its temperatures of decomposition were a mean 219 K from the published ones (42% of the absolute temperature; +162 K with its sign), or 120 K (23%; +40 K) if their carbon can become graphite, against 85 K for guessing their median. Many of the published ones are only upper bounds, and one is disputed. On the old cases, which are no test of the changes, it grew the metal in 19 of the 24 that did (RPBE in 4, and rev-vdW-DF2 in 2 if every adsorbate crowds every other), and wrongly in 3 of the 11 that didn't. It was off by 78 K (16%; +58 K) in 18 lowest reported temperatures of growth, against 47 K for guessing, and by 267 K (50%; +255 K) in 8 of decomposition, or 126 K (24%; +37 K) with graphite, against 86 K. Temperatures outside 50 to 650 °C count as those ends, and without graphite 9 of the 15 precursors didn't decompose below 650 °C. Most of the processes that grew the metal burn the ligands of Ru, Rh or Ir, and none confirms the model's growth from a chloride, or of a silicide or an aluminide.", "Against the tabulated enthalpies of 26 whole reactions of 12 precursors (halides, carbonyls and RuO₄), for each molecule of precursor, the mean absolute error was 1.57 eV (47% of the mean size) in rev-vdW-DF2, 1.59 (47%) in r²SCAN+rVV10, 1.94 (57%) in optB88-vdW and 1.76 (52%) in RPBE. Every one was too far uphill in every method, so the methods' spread doesn't show this error. VASP repeated three of them in all but RPBE, and was a further 0.05 to 0.36 eV uphill (2% to 13% of the error). In rev-vdW-DF2, 93 differences between them of over 0.3 eV (5.1 on average) were 15% off, and 95% had the right sign. So rev-vdW-DF2 missed our pass mark (0.5 eV and 15%). For 3 that burn two precursors' ligands, the mean absolute error was 5.53 eV (8.9% of the mean size) in rev-vdW-DF2, 4.46 (7.1%) in r²SCAN+rVV10, 5.67 (9.1%) in optB88-vdW and 4.88 (7.8%) in RPBE. So rev-vdW-DF2 missed our pass mark (the same).", "Against 15 barriers of small molecules on Ru, Rh, Ir and NiAl, derived from measurements (three are those of functionals that match molecular beams, one of them RPBE), the mean absolute error was 0.41 eV (46% of the mean size) in rev-vdW-DF2, 0.50 (55%) in r²SCAN+rVV10, 0.35 (39%) in optB88-vdW and 0.16 (18%) in RPBE. On average rev-vdW-DF2 put the 7 from the gas 0.56 eV (77%) too low, the 5 splittings on the surface 0.29 eV (31%) too low and the 3 recombinations 0.28 eV (22%) too high. In rev-vdW-DF2, 29 differences between them of over 0.2 eV (0.87 on average) were 58% off, and 86% had the right sign. So rev-vdW-DF2 missed our pass mark (0.2 eV and 25%, with differences under 50% off and 85% right in sign). RPBE met it. Trends between faces are barely tested. No measured case had a halogen, a precursor or a large ligand, or was on Mo or a silicide.", "Against 9 binding energies of H, O and small molecules on Ru, Rh and Ir, derived from measurements, the mean absolute error was 0.33 eV (29% of the mean size) in rev-vdW-DF2, 0.49 (43%) in r²SCAN+rVV10, 0.33 (29%) in optB88-vdW and 0.29 (25%) in RPBE. In rev-vdW-DF2, all of them were too strong. RPBE's error is mostly that of NH₃ and two alkanes, which it binds too weakly or not at all. In rev-vdW-DF2, 7 differences between them of over 0.2 eV (0.61 on average) were 25% off, and 100% had the right sign. So rev-vdW-DF2 missed our pass mark (0.2 eV and 25%, with differences under 50% off and 85% right in sign). Trends between faces are barely tested. No measured case had a halogen, a precursor or a large ligand, or was on Mo or a compound."], "this_network": {"fragments": 66, "steps": {"with a saddle": 96, "with no saddle on their lowest proposed path": 1, "with an estimated top": 1}, "layers": 13}, "how_steps_are_given": "Each functional's list is the reaction energy and the barrier (electronic, in eV), and log10 of the rate constant per second at 200, 300 and 400 °C. All are for the bare face, and count from reactants that lie apart, so crowding changes them. A rate is the constant times each reactant's coverage, and a landing's is for one site at its dose's pressure. The bonds and the prefactor are rev-vdW-DF2's, and the prefactor goes with the electronic barrier at 300 °C. The lists of fastest steps rank only scissions, chosen transfers and desorption, and not additions or most other reverse steps, which may be faster.", "cycle": {"simulation": "rev-vdW-DF2's at 525 °C", "outcome": "self-limited growth, off the film's composition, with solid C favoured", "its last cycle's balance for each Ni atom, to two figures, without traces but with side reactions, which an endless supply of gas can make huge": "Ni(CH2CHCH2)Cp(g) + Si2H6(g) → NiSi2(s) + 4 C2H2(g) + 4 H2(g)", "route": "One closed route along that cycle's net flows, for one unit of NiSi2. Others run beside it, so its net reaction needn't be the balance.", "net": {"reaction": "Ni(CH2CHCH2)Cp(g) + Si2H6(g) → NiSi2(s) + 4 C2H2(g) + 4 H2(g)", "electronic energy, and free energy at 200, 300 and 400 °C with each gas at 1 bar, in eV": {"rev-vdW-DF2": [6.66, 2.17, 1.36, 0.54], "r²SCAN+rVV10": [7.17, 2.68, 1.88, 1.06], "optB88-vdW": [6.67, 2.18, 1.38, 0.56], "RPBE": [6.44, 1.95, 1.14, 0.32]}, "agreement": "The functionals agree on the sign at 300 °C, where they differ by up to 0.74 eV, or 51% of its mean size.", "by_other_methods": {"about": "Enthalpy at 298 K, partly from measurement. The gases and the solid's free atoms are in each method, in Gaussians, with rev-vdW-DF2's vibrations. The atoms condense by their elements' measured enthalpies of sublimation (CRC Handbook, 2000), and a compound forms from its elements in rev-vdW-DF2. It has no spin–orbit coupling, whose lowering of a heavy atom would put deposition further downhill. No rate or simulation uses it. Against the tabulated enthalpies of 12 reductions of gaseous halides and oxides by H₂, the mean absolute error was 0.46 eV (20% of the mean size) in ωB97M-V, 0.55 (23%) in ωB97M(2) and 0.35 (15%) in CCSD(T). So ωB97M-V missed our pass mark (0.5 eV and 15%). On the 26 reactions by which the slabs' methods were checked, the mean absolute error was 0.72 eV (21% of the mean size) in ωB97M-V, 0.85 (25%) in ωB97M(2) and 0.32 (9.4%) in CCSD(T). On the 3 that burn ligands, the mean absolute error was 1.68 eV (2.7% of the mean size) in ωB97M-V, 1.68 (2.7%) in ωB97M(2) and 0.32 (2.1%) in CCSD(T) (on the 1 that gave a value). No scored case had Rh or Ir. The double hybrid ωB97M(2) can break down on Ni and Co complexes: it gives 4.0 eV for Ni(CO)4 → Ni + 4 CO, over twice CCSD(T)'s 1.9. No scored case had Co.", "enthalpy_at_25_°C_eV": {"CCSD(T)": 5.67, "ωB97M-V": 5.18, "ωB97M(2)": 6.95}}}, "doses": [{"dose": "Ni(CH2CHCH2)Cp", "sum": "Ni(CH2CHCH2)Cp(g) + C2* + 2 Si* → NiSi2(s) + 2 cyclo[CCCHCHCH]* + 2 H2(g)", "steps": [{"step": "Ni(CH2CHCH2)Cp(g) → Ni(CH2CHCH2)(Cp)*", "rev-vdW-DF2": [-3.25, 0.0, 3.8, 3.8, 3.7], "r²SCAN+rVV10": [-3.56, 0.0, 3.8, 3.8, 3.7], "optB88-vdW": [-3.1, 0.0, 3.8, 3.8, 3.7], "RPBE": [-1.29, 0.0, 3.8, 3.8, 3.7]}, {"step": "Ni(CH2CHCH2)(Cp)* → Ni(CH2CHCH)(Cp)* + H*", "rev-vdW-DF2": [0.17, 0.45, 9.5, 10.0, 10.4], "r²SCAN+rVV10": [0.12, 0.44, 9.6, 10.1, 10.5], "optB88-vdW": [0.26, 0.53, 8.6, 9.3, 9.8], "RPBE": [0.23, 0.53, 8.6, 9.3, 9.8], "bonds_at_the_saddle": "C–H 1.66 Å", "log10_prefactor": 14.0}, {"step": "Ni(CH2CHCH)(Cp)* → Ni(Cp)* + CH2CHCH*", "rev-vdW-DF2": [0.05, 0.38, 9.3, 10.0, 10.5], "r²SCAN+rVV10": [0.09, 0.4, 9.1, 9.9, 10.4], "optB88-vdW": [-0.05, 0.37, 9.4, 10.1, 10.6], "RPBE": [-0.13, 0.35, 9.7, 10.3, 10.8], "bonds_at_the_saddle": "Ni–C 2.66 Å", "log10_prefactor": 13.4}, {"step": "Ni(Cp)* → Ni* + (Cp)*", "rev-vdW-DF2": [0.34, 0.6, 6.6, 7.8, 8.6], "r²SCAN+rVV10": [0.47, 0.65, 6.0, 7.3, 8.2], "optB88-vdW": [0.32, 0.58, 6.8, 7.9, 8.7], "RPBE": [0.31, 0.54, 7.2, 8.2, 9.0], "bonds_at_the_saddle": "Ni–C 2.86 Å", "log10_prefactor": 13.0}, {"step": "(Cp)* → cyclo[CCHCHCHCH]* + H*", "rev-vdW-DF2": [0.65, 1.02, 2.5, 4.3, 5.6], "r²SCAN+rVV10": [0.5, 0.87, 4.2, 5.7, 6.7], "optB88-vdW": [0.74, 1.11, 1.6, 3.5, 4.9], "RPBE": [0.62, 1.07, 2.0, 3.9, 5.2], "bonds_at_the_saddle": "C–H 1.82 Å", "log10_prefactor": 13.3}, {"step": "cyclo[CCHCHCHCH]* → cyclo[CCCHCHCH]* + H*", "rev-vdW-DF2": [0.2, 0.76, 6.9, 8.1, 8.9], "r²SCAN+rVV10": [0.19, 0.83, 6.1, 7.4, 8.3], "optB88-vdW": [0.21, 0.79, 6.6, 7.8, 8.7], "RPBE": [0.29, 0.81, 6.4, 7.7, 8.5], "bonds_at_the_saddle": "C–H 1.85 Å", "log10_prefactor": 14.8}, {"step": "CH2CHCH* → CHCHCH* + H*", "rev-vdW-DF2": [0.05, 0.55, 8.5, 9.3, 9.8], "r²SCAN+rVV10": [-0.02, 0.56, 8.3, 9.1, 9.7], "optB88-vdW": [0.14, 0.6, 7.9, 8.8, 9.5], "RPBE": [0.14, 0.66, 7.2, 8.3, 9.0], "bonds_at_the_saddle": "C–H 1.71 Å", "log10_prefactor": 14.1}, {"step": "CHCHCH* + C2* → CHCHCHCC*", "rev-vdW-DF2": [-0.35, 0.98, 2.4, 4.2, 5.5], "r²SCAN+rVV10": [-0.33, 1.14, 0.7, 2.8, 4.3], "optB88-vdW": [-0.4, 0.94, 2.8, 4.5, 5.8], "RPBE": [-0.22, 1.0, 2.2, 4.0, 5.3], "bonds_at_the_saddle": "C–C 2.08 Å", "log10_prefactor": 12.8}, {"step": "CHCHCHCC* → cyclo[CCCHCHCH]*", "rev-vdW-DF2": [-0.79, 0.51, 7.8, 8.7, 9.3], "r²SCAN+rVV10": [-0.66, 0.66, 6.1, 7.3, 8.1], "optB88-vdW": [-0.82, 0.49, 7.9, 8.8, 9.4], "RPBE": [-0.89, 0.45, 8.3, 9.1, 9.7], "bonds_at_the_saddle": "C–C 2.10 Å", "log10_prefactor": 13.1}, {"step": "2 H* → H2*", "times": "2", "rev-vdW-DF2": [-0.04, 0.4, 9.3, 10.1, 10.7], "r²SCAN+rVV10": [-0.05, 0.37, 9.7, 10.4, 10.9], "optB88-vdW": [-0.09, 0.4, 9.4, 10.2, 10.7], "RPBE": [-0.01, 0.47, 8.7, 9.6, 10.2], "bonds_at_the_saddle": "H–H 1.59 Å", "log10_prefactor": 13.7}, {"step": "H2* → H2(g)", "times": "2", "rev-vdW-DF2": [0.58, 0.58, 9.0, 9.9, 10.6], "r²SCAN+rVV10": [0.73, 0.73, 7.4, 8.6, 9.5], "optB88-vdW": [0.52, 0.52, 9.7, 10.5, 11.1], "RPBE": [0.37, 0.37, 11.2, 11.7, 12.1], "log10_prefactor": 15.0}, {"step": "Ni* → Ni(s)", "reaction_energy_eV": {"rev-vdW-DF2": -0.06, "r²SCAN+rVV10": -0.2, "optB88-vdW": -0.02, "RPBE": 0.08}}, {"step": "1/2 Ni(s) + Si* → 1/2 NiSi2(s)", "times": "2", "reaction_energy_eV": {"rev-vdW-DF2": -0.05, "r²SCAN+rVV10": -0.16, "optB88-vdW": -0.03, "RPBE": 0.04}}]}, {"dose": "Si2H6", "sum": "2 cyclo[CCCHCHCH]* + Si2H6(g) → 4 C2H2(g) + 2 H2(g) + C2* + 2 Si*", "steps": [{"step": "cyclo[CCCHCHCH]* → CHCHCHCC*", "times": "2", "rev-vdW-DF2": [0.79, 1.3, -0.2, 2.1, 3.8], "r²SCAN+rVV10": [0.66, 1.32, -0.5, 1.9, 3.6], "optB88-vdW": [0.82, 1.32, -0.4, 1.9, 3.6], "RPBE": [0.89, 1.35, -0.7, 1.7, 3.4], "bonds_at_the_saddle": "C–C 2.10 Å", "log10_prefactor": 13.5}, {"step": "CHCHCHCC* → CHCHCH* + C2*", "times": "2", "rev-vdW-DF2": [0.35, 1.33, -0.2, 2.1, 3.8], "r²SCAN+rVV10": [0.33, 1.47, -1.8, 0.8, 2.7], "optB88-vdW": [0.4, 1.34, -0.3, 2.0, 3.7], "RPBE": [0.22, 1.22, 0.9, 3.1, 4.6], "bonds_at_the_saddle": "C–C 2.08 Å", "log10_prefactor": 13.8}, {"step": "Si2H6(g) → Si2H6*", "rev-vdW-DF2": [-3.0, 0.0, 5.0, 5.0, 4.9], "r²SCAN+rVV10": [-3.45, 0.0, 5.0, 5.0, 4.9], "optB88-vdW": [-2.71, 0.0, 5.0, 5.0, 4.9], "RPBE": [-2.06, 0.0, 5.0, 5.0, 4.9]}, {"step": "CHCHCH* → CHCHC* + H*", "times": "2", "rev-vdW-DF2": [0.21, 0.65, 7.5, 8.5, 9.3], "r²SCAN+rVV10": [0.17, 0.62, 7.8, 8.8, 9.4], "optB88-vdW": [0.32, 0.76, 6.3, 7.5, 8.4], "RPBE": [0.3, 0.79, 6.0, 7.2, 8.2], "bonds_at_the_saddle": "C–H 1.74 Å", "log10_prefactor": 14.2}, {"step": "Si2H6* → SiH3SiH2* + H*, with no saddle by assumption", "note": "Many starts of Si2H6* fell apart as they relaxed on the learned potential PET-MAD, so the simulation lets it split and rejoin with no saddle, beside any path that has one. DFT didn't test that.", "reaction_energy_eV": {"rev-vdW-DF2": -0.13, "r²SCAN+rVV10": -0.14, "optB88-vdW": -0.1, "RPBE": -0.1}}, {"step": "SiH3SiH2* → SiH2* + SiH3*", "rev-vdW-DF2": [-0.35, 0.37, 9.0, 9.6, 10.0], "r²SCAN+rVV10": [-0.5, 0.41, 8.6, 9.3, 9.7], "optB88-vdW": [-0.21, 0.39, 8.8, 9.4, 9.9], "RPBE": [-0.21, 0.42, 8.4, 9.1, 9.6], "bonds_at_the_saddle": "Si–Si 3.44 Å", "log10_prefactor": 12.9}, {"step": "CHCHC* → CHC* + CH*", "times": "2", "rev-vdW-DF2": [1.14, 1.95, -6.1, -2.6, -0.1], "r²SCAN+rVV10": [1.21, 1.99, -6.6, -3.0, -0.5], "optB88-vdW": [1.05, 1.92, -5.8, -2.3, 0.1], "RPBE": [1.13, 2.0, -6.6, -3.0, -0.5], "bonds_at_the_saddle": "C–C 2.08 Å", "log10_prefactor": 14.5}, {"step": "SiH3* → SiH2* + H*", "rev-vdW-DF2": [0.37, 0.37, 9.9, 10.5, 11.0], "r²SCAN+rVV10": [0.43, 0.43, 9.4, 10.1, 10.7], "optB88-vdW": [0.39, 0.41, 9.6, 10.3, 10.8], "RPBE": [0.35, 0.37, 9.9, 10.5, 11.0], "bonds_at_the_saddle": "Si–H 2.37 Å", "log10_prefactor": 13.8}, {"step": "SiH2* → SiH* + H*", "times": "2", "rev-vdW-DF2": [0.03, 0.34, 10.3, 10.8, 11.2], "r²SCAN+rVV10": [0.02, 0.41, 9.5, 10.2, 10.7], "optB88-vdW": [0.06, 0.37, 9.9, 10.5, 10.9], "RPBE": [-0.06, 0.3, 10.6, 11.1, 11.5], "bonds_at_the_saddle": "Si–H 2.30 Å", "log10_prefactor": 13.8}, {"step": "SiH* → Si* + H*", "times": "2", "rev-vdW-DF2": [-0.02, 0.22, 11.4, 11.7, 12.0], "r²SCAN+rVV10": [0.17, 0.29, 10.7, 11.1, 11.5], "optB88-vdW": [0.01, 0.29, 10.7, 11.2, 11.5], "RPBE": [-0.05, 0.37, 9.9, 10.5, 10.9], "bonds_at_the_saddle": "Si–H 1.91 Å", "log10_prefactor": 13.7}, {"step": "CH* → C* + H*", "times": "2", "rev-vdW-DF2": [0.66, 1.14, 2.7, 4.7, 6.0], "r²SCAN+rVV10": [0.6, 1.11, 3.1, 5.0, 6.3], "optB88-vdW": [0.8, 1.27, 1.4, 3.6, 5.1], "RPBE": [0.64, 1.18, 2.4, 4.4, 5.8], "bonds_at_the_saddle": "C–H 1.90 Å", "log10_prefactor": 14.7}, {"step": "2 C* → C2*", "rev-vdW-DF2": [-1.12, 1.1, 1.5, 3.5, 5.0], "r²SCAN+rVV10": [-0.98, 1.32, -0.9, 1.6, 3.3], "optB88-vdW": [-1.23, 1.04, 2.2, 4.1, 5.4], "RPBE": [-1.25, 1.0, 2.6, 4.4, 5.7], "bonds_at_the_saddle": "C–C 2.20 Å", "log10_prefactor": 13.2}, {"step": "C2* + H* → CHC*", "times": "2", "rev-vdW-DF2": [-0.34, 0.51, 7.5, 8.5, 9.2], "r²SCAN+rVV10": [-0.3, 0.52, 7.5, 8.4, 9.1], "optB88-vdW": [-0.47, 0.52, 7.4, 8.4, 9.1], "RPBE": [-0.39, 0.58, 6.8, 7.9, 8.7], "bonds_at_the_saddle": "C–H 1.72 Å", "log10_prefactor": 13.0}, {"step": "CHC* + H* → C2H2*", "times": "4", "rev-vdW-DF2": [-0.55, 0.5, 7.0, 7.9, 8.5], "r²SCAN+rVV10": [-0.6, 0.5, 6.9, 7.8, 8.5], "optB88-vdW": [-0.57, 0.58, 6.1, 7.2, 7.9], "RPBE": [-0.5, 0.65, 5.4, 6.6, 7.4], "bonds_at_the_saddle": "C–H 1.88 Å", "log10_prefactor": 12.3}, {"step": "C2H2* → C2H2(g)", "times": "4", "rev-vdW-DF2": [2.09, 2.09, -4.4, -0.6, 2.0], "r²SCAN+rVV10": [2.37, 2.37, -7.4, -3.2, -0.2], "optB88-vdW": [1.97, 1.97, -3.1, 0.4, 2.9], "RPBE": [1.43, 1.43, 2.6, 5.2, 6.9], "log10_prefactor": 17.7}, {"step": "2 H* → H2*", "times": "2", "values": "as above"}, {"step": "H2* → H2(g)", "times": "2", "values": "as above"}]}]}, "competing_reactions": {"fastest_steps_of_each_reactant_and_ligand": {"Ni(CH2CHCH2)(Cp)*": [{"step": "Ni(CH2CHCH2)(Cp)* → Ni(CH2CHCH2)* + (Cp)*", "rev-vdW-DF2": [-0.08, 0.27, 10.8, 11.3, 11.7], "r²SCAN+rVV10": [-0.08, 0.26, 11.0, 11.4, 11.7], "optB88-vdW": [-0.08, 0.28, 10.7, 11.2, 11.6], "RPBE": [-0.21, 0.19, 11.7, 12.1, 12.3], "bonds_at_the_saddle": "Ni–C 3.15 Å", "log10_prefactor": 13.7}, {"step": "Ni(CH2CHCH2)(Cp)* → Ni(Cp)* + CH2CHCH2*", "rev-vdW-DF2": [-0.4, 0.18, 11.0, 11.3, 11.6], "r²SCAN+rVV10": [-0.34, 0.22, 10.6, 11.0, 11.3], "optB88-vdW": [-0.49, 0.14, 11.4, 11.7, 11.9], "RPBE": [-0.64, 0.14, 11.4, 11.6, 11.9], "bonds_at_the_saddle": "Ni–C 2.07 Å", "log10_prefactor": 12.9}, {"step": "Ni(CH2CHCH2)(Cp)* → Ni(CH2CHCH)(Cp)* + H*", "values": "as above"}, {"step": "Ni(CH2CHCH2)(Cp)* → Ni(CH2CHCH2)Cp(g)", "rev-vdW-DF2": [3.25, 3.25, -15.7, -9.7, -5.5], "r²SCAN+rVV10": [3.56, 3.56, -19.0, -12.4, -7.8], "optB88-vdW": [3.1, 3.1, -14.1, -8.4, -4.4], "RPBE": [1.29, 1.29, 5.2, 7.6, 9.2], "log10_prefactor": 18.9}], "Si2H6*": [{"step": "Si2H6* → SiH3SiH2* + H*", "rev-vdW-DF2": [-0.13, 0.02, 13.0, 13.1, 13.1], "r²SCAN+rVV10": [-0.14, 0.01, 13.0, 13.1, 13.1], "optB88-vdW": [-0.1, 0.04, 12.9, 12.9, 13.0], "RPBE": [-0.1, 0.03, 12.9, 13.0, 13.0], "bonds_at_the_saddle": "Si–H 2.08 Å", "log10_prefactor": 13.3}, {"step": "Si2H6* → 2 SiH3*", "rev-vdW-DF2": [-0.85, 0.8, 4.6, 6.2, 7.4], "r²SCAN+rVV10": [-1.06, 0.95, 2.9, 4.8, 6.2], "optB88-vdW": [-0.7, 0.67, 5.9, 7.3, 8.3], "RPBE": [-0.66, 0.83, 4.2, 5.9, 7.1], "bonds_at_the_saddle": "Si–Si 3.29 Å", "log10_prefactor": 13.2}, {"step": "Si2H6* → Si2H6(g)", "rev-vdW-DF2": [3.0, 3.0, -14.2, -8.6, -4.7], "r²SCAN+rVV10": [3.45, 3.45, -19.0, -12.5, -8.0], "optB88-vdW": [2.71, 2.71, -11.1, -6.0, -2.5], "RPBE": [2.06, 2.06, -4.2, -0.3, 2.4], "log10_prefactor": 17.8}], "CH2CHCH2*": [{"step": "CH2CHCH2* → CH2CHCH* + H*", "rev-vdW-DF2": [0.63, 0.92, 4.5, 5.9, 7.0], "r²SCAN+rVV10": [0.54, 0.92, 4.5, 5.9, 7.0], "optB88-vdW": [0.7, 0.98, 3.8, 5.3, 6.5], "RPBE": [0.73, 1.1, 2.5, 4.3, 5.6], "bonds_at_the_saddle": "C–H 1.99 Å", "log10_prefactor": 14.0}, {"step": "CH2CHCH2* → CH2CCH2* + H*", "rev-vdW-DF2": [0.74, 1.2, 1.6, 3.5, 4.9], "r²SCAN+rVV10": [0.72, 1.16, 2.0, 3.9, 5.2], "optB88-vdW": [0.85, 1.36, -0.1, 2.1, 3.7], "RPBE": [0.84, 1.43, -0.9, 1.5, 3.1], "bonds_at_the_saddle": "C–H 1.89 Å", "log10_prefactor": 14.1}, {"step": "CH2CHCH2* → CH2CH* + CH2*", "rev-vdW-DF2": [0.84, 1.21, 0.1, 2.2, 3.8], "r²SCAN+rVV10": [0.72, 1.18, 0.4, 2.5, 4.0], "optB88-vdW": [0.83, 1.28, -0.6, 1.6, 3.3], "RPBE": [0.9, 1.32, -1.1, 1.3, 2.9], "bonds_at_the_saddle": "C–C 2.10 Å", "log10_prefactor": 12.9}], "(Cp)*": [{"step": "(Cp)* → cyclo[CCHCHCHCH]* + H*", "values": "as above"}, {"step": "(Cp)* → CHCHCHCHCH*", "rev-vdW-DF2": [0.86, 1.07, 1.0, 2.9, 4.3], "r²SCAN+rVV10": [0.86, 1.11, 0.6, 2.6, 4.0], "optB88-vdW": [0.87, 1.1, 0.7, 2.7, 4.1], "RPBE": [0.92, 1.13, 0.4, 2.4, 3.9], "bonds_at_the_saddle": "C–C 2.09 Å", "log10_prefactor": 12.4}]}, "the_precursor_alone": {"about": "One dose and purge of the precursor on the clean face at 400 °C, in rev-vdW-DF2's simulation.", "gases_given_off_less_taken_up_per_nm2": {"H2(g)": 5.1, "Ni(CH2CHCH2)Cp(g)": -2.6, "CpH(g)": 0.13, "CH3CHCH2(g)": 0.086}, "left_on_each_nm2": {"CHCHC*": 2.2, "cyclo[CCCHCHCH]*": 1.6, "Ni*": 1.5, "cyclo[CH(Si)CHCHCHCH]*": 0.99}, "one_of_its_routes": "Ni(CH2CHCH2)Cp(g) → Ni* + cyclo[CCCHCHCH]* + CHCHC* + 5/2 H2(g)", "steps": [{"step": "Ni(CH2CHCH2)Cp(g) → Ni(CH2CHCH2)(Cp)*", "values": "as above"}, {"step": "Ni(CH2CHCH2)(Cp)* → Ni(CH2CHCH)(Cp)* + H*", "values": "as above"}, {"step": "Ni(CH2CHCH)(Cp)* → Ni(Cp)* + CH2CHCH*", "values": "as above"}, {"step": "Ni(Cp)* → Ni(cyclo[CCHCHCHCH])* + H*", "rev-vdW-DF2": [0.58, 0.79, 6.1, 7.2, 8.1], "r²SCAN+rVV10": [0.54, 0.74, 6.5, 7.6, 8.4], "optB88-vdW": [0.72, 0.96, 4.2, 5.8, 6.8], "RPBE": [0.68, 0.96, 4.2, 5.7, 6.8], "bonds_at_the_saddle": "C–H 1.91 Å", "log10_prefactor": 14.2}, {"step": "Ni(cyclo[CCHCHCHCH])* → Ni* + cyclo[CCHCHCHCH]*", "rev-vdW-DF2": [0.41, 0.71, 4.7, 6.1, 7.0], "r²SCAN+rVV10": [0.43, 0.78, 4.0, 5.4, 6.5], "optB88-vdW": [0.34, 0.64, 5.4, 6.7, 7.5], "RPBE": [0.25, 0.64, 5.5, 6.7, 7.6], "bonds_at_the_saddle": "Ni–C 3.31 Å", "log10_prefactor": 12.3}, {"step": "cyclo[CCHCHCHCH]* → cyclo[CCCHCHCH]* + H*", "values": "as above"}, {"step": "CH2CHCH* → CHCHCH* + H*", "values": "as above"}, {"step": "CHCHCH* → CHCHC* + H*", "values": "as above"}, {"step": "2 H* → H2*", "times": "5/2", "values": "as above"}, {"step": "H2* → H2(g)", "times": "5/2", "values": "as above"}]}, "by_thermodynamics": {"about": "Each reactant's most favourable overall reaction by itself or with the film, whatever its rate, among the calculated solids and this network's gases, by rev-vdW-DF2's free energy at 300 °C.", "Ni(CH2CHCH2)Cp": {"reaction": "12/7 Ni2Si(s) + Ni(CH2CHCH2)Cp(g) → 1/7 Ni31Si12(s) + 11/2 C(s) + 5/2 CH4(g)", "electronic energy, and free energy at 200, 300 and 400 °C with each gas at 1 bar, in eV": {"rev-vdW-DF2": [-4.57, -5.32, -5.46, -5.59], "r²SCAN+rVV10": [-4.67, -5.41, -5.55, -5.68], "optB88-vdW": [-4.69, -5.43, -5.57, -5.7], "RPBE": [-3.77, -4.51, -4.65, -4.78]}, "agreement": "The functionals agree on the sign at 300 °C, where they differ by up to 0.92 eV, or 17% of its mean size."}, "Si2H6": {"reaction": "2 Ni2Si(s) + Si2H6(g) → 4 NiSi(s) + 3 H2(g)", "electronic energy, and free energy at 200, 300 and 400 °C with each gas at 1 bar, in eV": {"rev-vdW-DF2": [-1.3, -2.25, -2.41, -2.59], "r²SCAN+rVV10": [-1.14, -2.08, -2.25, -2.43], "optB88-vdW": [-1.09, -2.03, -2.2, -2.38], "RPBE": [-0.76, -1.7, -1.87, -2.04]}, "agreement": "The functionals agree on the sign at 300 °C, where they differ by up to 0.54 eV, or 25% of its mean size."}}, "decomposition_in_the_gas": {"method": "Single points in Gaussian bases in our DFT code, on PBE0-D3(BJ) structures, for the single steps that a search with the learned potential OrbMol-v2 found likeliest. Saddles have transition-state theory's rates, and bonds that break without one a ceiling, from rejoining at every collision. The rates are for 10 Pa of the vapour in 100 Pa of N2, and are forward ones alone, so less is lost where the products rejoin. Surfaces, chains and routes of several steps aren't counted, and can be far faster. Against 5 measured rates of silanes' and aluminium alkyls' eliminations at high pressure, the rates were off by a mean factor of 18.1 in ωB97M-V, 19.8 in PBE0-D3(BJ) and 86.0 in r²SCAN-D4. As free-energy barriers, in ωB97M-V, 8 differences between them of over 0.2 eV (0.68 on average) were 29% off, and 100% had the right sign. So ωB97M-V missed our pass mark (tenfold, with differences under 50% off and 85% right in sign). No transition metal's rate was checked, nor the slowing at low pressure. These rates aren't in the simulation.", "Ni(CH2CHCH2)Cp": {"fastest_at_400_°C": "Ni(CH2CHCH2)Cp → NiHCp + CH2CCH2", "doubts": ["Some of these results are doubtful; see the notes after them."], "log10 of a ceiling on the calculated channels' forward rate per second at 200, 300 and 400 °C": {"ωB97M-V": [-7.3, -2.6, 0.7], "PBE0-D3(BJ)": [-8.6, -3.6, -0.2], "r²SCAN-D4": [-12.4, -6.8, -2.9], "ωB97M(2)": [-23.1, -15.6, -10.4], "CCSD(T)": [-15.0, -8.9, -4.7]}, "notes_on_the_results": {"doubts": ["The fastest channel, Ni(CH2CHCH2)Cp → NiHCp + CH2CCH2, needs a change of spin, so its real rate may be lower by many powers of ten.", "ωB97M-V's energy of Ni(CH2CHCH2)Cp → NiHCp + CH2CCH2 is 70 kJ/mol below CCSD(T)'s 337 (both electronic), so the main value is unsure.", "The energy of Ni(CH2CHCH2)Cp → NiHCp + CH2CCH2 by ωB97M(2) lies 97 kJ/mol outside the other functionals' 267 to 313 (all electronic). Either side may be wrong."]}}, "Si2H6": {"fastest_at_400_°C": "Si2H6 → SiH4 + SiH2", "doubts": ["Some of these results are doubtful; see the notes after them."], "log10 of the calculated channels' forward rate per second at 200, 300 and 400 °C": {"ωB97M-V": [-7.6, -3.8, -1.2], "PBE0-D3(BJ)": [-9.8, -5.4, -2.5], "r²SCAN-D4": [-9.9, -5.5, -2.6], "ωB97M(2)": [-8.0, -4.1, -1.5], "CCSD(T)": [-8.0, -4.1, -1.5]}, "notes_on_the_results": {"doubts": ["This molecule is one of the check's. At 327 °C and high pressure, ωB97M-V's rate for single molecules is 25 times too fast."]}}}}, "simulated_growth": {"about": "Simulated every 25 °C. Growth is the metal's atoms a nm² in the last cycle, and counts from 0.15. It's unlimited, as in chemical vapour deposition, if it's over 30 or if a dose of the precursor by itself still deposits over a quarter as much after 200 to 1,900 s of it, on the shared steps, which lack any traps or routes that this cycle's add. That deposit may then still be changing, by tenfold or more. What one reactant deposits otherwise is named at about that share, and etching is a net loss of the metal. Such rates assume an endless supply of gas. Self-limited growth needn't be saturated, since the cycle may clear the residues that stop a reactant by itself. A window is where growth is self-limited, the metal's share of the deposit is within 9 at.% of the film's, the precursor doesn't go on depositing with its residues, and no foreign solid is named. One is named only if it's favoured at the end of every dose (in unlimited growth, of the precursor's), among the elements and the incomplete set of compounds, nearly all binary, that were calculated. The face also has to hold over one atom a nm² of each of its foreign elements, even if only in whole ligands, so a solid may be favoured within a window too. Of several, the one that gains most for each of its atoms is named, though another may be more stable. All four functionals put every checked deposition from a halide, a carbonyl or RuO4 too far uphill, by about half of its enthalpy's mean size, so a lack of growth, or etching, may be false even where they agree.", "doubt": "Any metal from the precursor by itself grows at this compound face's rates, though it would soon cover the face, so such growth may be false. As the precursor lands, a ligand already lets go of much of its hold on the metal, so its binding includes that, and its first barriers aren't those of the whole molecule. Whether a search finds such a form is partly chance, and can make similar precursors' binding differ by over 2 eV. The precursor's carbon has no sink in the model's main runs, so any that stays shuts the face, and limits the growth by assumption. A lack of deposition by the precursor alone, or a window's upper end, is therefore no sign that it's stable. In the other limit, if its carbon can also become graphite with no barrier, which may be too easy, the precursor alone first goes on depositing at 475 °C in rev-vdW-DF2. Only bare C atoms and chains become graphite, so any other fragments can jam the face, and delay that by over 100 K. Near or below the simulated amounts of Si*, DFT's layers rebuild the face or react, so their saturation is unsure, and a real face may go on reacting.", "rev-vdW-DF2": {"outcomes": {"50 to 500 °C": "no growth of Ni2Si, with solid C favoured", "525 to 600 °C": "self-limited growth, off the film's composition, with solid C favoured", "625 to 650 °C": "no growth of Ni2Si, with solid C favoured"}, "°C": [100, 150, 200, 250, 300, 350, 400], "Ni in a cycle": [0, 0, 0, 0, 0, 0, 0], "Si in a cycle": [0, 0, 0, 0, 0, 0, 0], "Ni from the precursor alone, with no sink for its carbon": [0.011, 0, 0, 0, 0, 0, 0], "Ni from the precursor alone, if its residues can form solids, and its carbon graphite, with no barrier": [0.011, 0, 0, 0, 0, 0, 0.0099], "still_changing_in_the_last_cycle": "50 and 650 °C", "earlier_cycles_that_did_grow_where_the_last_doesn't,_if_ten_or_more": {"50 °C": 11}, "C left in broken ligands by its first dose": [12, 15, 18, 19, 19, 20, 20], "at_400_°C_where_the_cycles_give_no_growth": {"left_on_each_nm2": {"Si*": 16, "cyclo[CCCHCHCH]*": 3.8, "C2*": 0.21}, "most_limiting_step": "None was found within a few cycles, but making CHC* + H* → C2H2* ten times faster both ways helps later. Over the last 20 of 200 more cycles the mean growth is 0.00035 with that haste, and 4.6e-05 without. No other step was followed so long."}}, "r²SCAN+rVV10": {"outcomes": {"50 to 100 °C": "no growth of Ni2Si", "125 to 500 °C": "no growth of Ni2Si, with solid C favoured", "525 to 650 °C": "self-limited growth, off the film's composition, with solid C favoured"}, "°C": [100, 150, 200, 250, 300, 350, 400], "Ni in a cycle": [0, 0, 0, 0, 0, 0, 0], "Si in a cycle": [0, 0, 0, 0, 0, 0, 0], "Ni from the precursor alone, with no sink for its carbon": [0.0058, 0, 0, 0, 0, 0, 0], "Ni from the precursor alone, if its residues can form solids, and its carbon graphite, with no barrier": [0.0058, 0, 0, 0, 0, 0, 0.011], "still_changing_in_the_last_cycle": "50 to 75 °C", "earlier_cycles_that_did_grow_where_the_last_doesn't,_if_ten_or_more": {"50 °C": 37, "75 °C": 15}, "C left in broken ligands by its first dose": [13, 14, 15, 17, 18, 19, 19], "at_400_°C_where_the_cycles_give_no_growth": {"left_on_each_nm2": {"Si*": 16, "cyclo[CCCHCHCH]*": 3.8, "C2*": 0.08}, "most_limiting_step": "The face is still slowly filling with C, of which the doses remove less than they bring."}}, "optB88-vdW": {"outcomes": {"50 to 650 °C": "no growth of Ni2Si, with solid C favoured"}, "°C": [100, 150, 200, 250, 300, 350, 400], "Ni in a cycle": [0, 0, 0, 0, 0, 0, 0], "Si in a cycle": [0, 0, 0, 0, 0, 0, 0], "Ni from the precursor alone, with no sink for its carbon": [0.014, 0, 0, 0, 0, 0, 0], "Ni from the precursor alone, if its residues can form solids, and its carbon graphite, with no barrier": [0.014, 0, 0, 0, 0, 0, 0.021], "still_changing_in_the_last_cycle": "50 to 75 °C", "earlier_cycles_that_did_grow_where_the_last_doesn't,_if_ten_or_more": {"75 °C": 29, "100 °C": 11}, "C left in broken ligands by its first dose": [11, 15, 19, 21, 21, 21, 21], "at_400_°C_where_the_cycles_give_no_growth": {"left_on_each_nm2": {"Si*": 16, "cyclo[CCCHCHCH]*": 4.0, "C2*": 0.1}, "most_limiting_step": "The face is still slowly filling with C, of which the doses remove less than they bring."}}, "RPBE": {"outcomes": {"50 to 75 °C": "no growth of Ni2Si", "100 to 650 °C": "no growth of Ni2Si, with solid C favoured"}, "°C": [100, 150, 200, 250, 300, 350, 400], "Ni in a cycle": [0.022, 0, 0, 0, 0, 0, 0], "Si in a cycle": [0.044, 0, 0, 0, 0, 0, 0], "Ni from the precursor alone, with no sink for its carbon": [0.029, 0, 0, 0, 0, 0, 0], "Ni from the precursor alone, if its residues can form solids, and its carbon graphite, with no barrier": [0.029, 0, 0, 0, 0, 0, 0.0054], "still_changing_in_the_last_cycle": "500 °C", "C left in broken ligands by its first dose": [5.8, 9.4, 12, 11, 10, 10, 10], "at_400_°C_where_the_cycles_give_no_growth": {"left_on_each_nm2": {"Si*": 15, "cyclo[CCCHCHCH]*": 2.2, "C2*": 0.29}, "most_limiting_step": "The face is still slowly filling with C, of which the doses remove less than they bring."}}, "rev-vdW-DF2, if every adsorbate crowds every other": {"50 to 375 °C": "no growth of Ni2Si", "400 to 425 °C": "no growth of Ni2Si; the precursor by itself deposits more if its residues can form Ni3C (which is unstable to its elements at 300 °C, and so stands for an impure film)", "450 to 500 °C": "no growth of Ni2Si", "525 °C": "no growth of Ni2Si; the precursor by itself deposits more if its residues can form Ni3C (which is unstable to its elements at 300 °C, and so stands for an impure film)", "550 °C": "no growth of Ni2Si", "575 to 600 °C": "no growth of Ni2Si; the precursor by itself deposits more if its residues can form Ni3C (which is unstable to its elements at 300 °C, and so stands for an impure film)", "625 to 650 °C": "no growth of Ni2Si"}}, "one_simulated_cycle": {"about": "Cycle 100 of rev-vdW-DF2's simulation at 525 °C, on each nm². Only the largest amounts are given.", "doses": [{"dose": "Ni(CH2CHCH2)Cp", "gases_given_off_less_taken_up": {"C2H2(g)": 0.19, "H2(g)": 0.18, "Ni(CH2CHCH2)Cp(g)": -0.15}, "left_after_its_purge": {"Si*": 15, "C2*": 6.0, "cyclo[CCCHCHCH]*": 1.0}, "change_in_solids": {"NiSi2(s)": 0.12, "NiSi(s)": 0.028}}, {"dose": "Si2H6", "gases_given_off_less_taken_up": {"H2(g)": 0.43, "C2H2(g)": 0.42, "Si2H6(g)": -0.15}, "left_after_its_purge": {"Si*": 16, "C2*": 6.2, "cyclo[CCCHCHCH]*": 0.75}, "change_in_solids": {"NiSi2(s)": 0.029, "NiSi(s)": -0.028}}]}, "simulated_window_up_to_400_°C": {"rev-vdW-DF2": "none", "r²SCAN+rVV10": "none", "optB88-vdW": "none", "RPBE": "none", "agreement": "No functional has one.", "rev-vdW-DF2, if every adsorbate crowds every other": "none"}}